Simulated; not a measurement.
{"formula": "Co2Ni3Ir", "space_group": "Cmmm", "property": "magnetocrystalline anisotropy and orbital moments", "method": {"name": "r²SCAN with spin–orbit coupling, in the projected form, by second variation, summed by tetrahedra", "program": "dft", "known_error": "On 20 ferromagnetic metals in our tests, given their measured structures and orders, it had the measured easy direction for 16 and the anisotropy constant within a factor of two for 10, but another order can reverse its sign. r²SCAN has no unique form for spins that can tilt. On 60 random magnets with small cells, in the DFT code but with smearing, older PAW data and coarser k-meshes, the spin–orbit part in its multicollinear form, which we trust less, differed from the projected form's by a median of 21%, and had the other sign for 6. In the projected form, second variation came within 10% of self-consistent runs for 56 of the 58 of those that had both."}, "notes": ["The anisotropy field is 2K/M, the magnetic hardness is √(K/μ₀M²), and the bound on the energy product is for a coercivity as large as that field.", "With so heavy an element, second variation can be a third off a self-consistent result.", "The anisotropy is for 0 K, and includes the dipolar energy. We haven't tested the orbital moments against measurements.", "An element's sites are numbered as they come in the structure.", "The remaining notes are on the crystal's structure and ground state.", "r²SCAN puts the magnetic metals Cr, Fe and Co too low in energy beside many of their compounds, so one that has been made can seem unstable, most of all where that element is among its competing phases.", "The magnetic orders were compared without spin–orbit coupling, which is strong on Ir, and can change which is lowest.", "r²SCAN can give a metal moments that are too large, or that the real one lacks, and can choose the wrong order."], "values": {"anisotropy_constant_MJ_per_m3": 2.79, "anisotropy_energy_meV_per_magnetic_atom": 0.24, "easy_axis": "b", "hard_axis": "a", "direction_is_clear_of_the_k_point_error": true, "anisotropy_field_T": 5.8, "magnetic_hardness_parameter": 1.55, "bound_on_the_energy_product_kJ_per_m3": 290, "spin_magnetisation_T": 1.21, "orbital_moments_μB": {"spins along b": {"Co": 0.073, "Ni1": 0.032, "Ni2": 0.042, "Ir": 0.14}, "spins along c": {"Co": 0.097, "Ni1": 0.052, "Ni2": 0.054, "Ir": 0.151}}}, "structure": {"cell": {"a": 3.577, "b": 10.409, "c": 3.678}, "sites": [["Co", "4i", 0, 0.3299, 0], ["Ni", "2c", 0.5, 0, 0.5], ["Ni", "4j", 0, 0.1695, 0.5], ["Ir", "2a", 0, 0, 0]], "relaxed_in": "r²SCAN", "starting_structure": "a calculated one from the Alexandria database"}, "ground_state": {"method": "r²SCAN", "program": "dft", "energy_above_hull_meV_per_atom": 15, "magnetic_order": "ferromagnetic"}, "notes_on_the_results": {"notes": ["Spin–orbit coupling is added to the collinear state by second variation. In r²SCAN the spin moments within atomic spheres are Co 2.09, Ni1 0.84, Ni2 0.84, Ir 0.85 μB. The magnetic atoms are taken to be those of Co, Ni1 and Ni2.", "The easiest direction is b. Spins along c cost 0.239 meV per magnetic atom more, and along a, the hardest, 0.672. The barrier between the first two is K = 2.79 MJ/m³, to within about 0.14 from the k-points and how they are summed.", "In meV per magnetic atom, the energy along c less that along b is made of +0.211 from spin–orbit coupling in second variation with smearing, +0.024 from removing the smearing and +0.003 from the dipolar fields between the atoms (without a sample's shape). Half the change in each element's spin–orbit energy is Co −0.357, Ni +0.106, Ir +0.491. That splits what two elements cause together equally between them, and would add up to the first part if second order were exact.", "Orbital moments are means over a site's atoms, projected on orthogonalised (Löwdin) atomic orbitals, in second variation, and positive where parallel to the atom's spin.", "The dipolar part is summed over the spin density of the run without spin–orbit coupling. It leaves out each atom's field on itself, taking an atom to be all the points that lie nearest to it.", "In its projected form, r²SCAN sees the spin density only along the direction that is being tested, so a tilt of the spins away from that direction has no exchange field.", "The finest k-mesh has 15,552 points. The directions' energies are summed on it by tetrahedra, which have no smearing but converge more slowly with the k-mesh. The density, the spin and orbital moments and the elements' shares have a Gaussian smearing of 0.1 eV. The PAW data and the cutoff, of 627 eV, are the defaults of the DFT code."]}, "run_times": {"this_property": ["r²SCAN single point (6 atoms, 576 k-points, spin-polarised): 29 s on 4 vCPUs (Intel Xeon).", "NumPy and SciPy, dipolar sum over the spin density: 3 s on 4 vCPUs (Intel Xeon).", "r²SCAN single point with force-theorem magnetic anisotropy, continued from the converged state, 2 runs (6 atoms, 576 k-points, spin-polarised): 4.0 min (4,608-point k-mesh for the non-self-consistent bands) and 10 min (15,552-point k-mesh for the non-self-consistent bands) on 4 vCPUs (Intel Xeon).", "Together these used 58 vCPU-minutes."]}}